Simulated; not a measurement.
{"material": "amorphous Ga₀.₇Si₀.₃O₁.₆₅ on 4H-SiC", "family": "amorphous insulators on GaN and silicon carbide", "design": {"channel": "4H-SiC", "host": "Ga", "guest": "Si", "share": 0.3, "nitrogen": 0}, "what": "one periodic stack of amorphous Ga₀.₇Si₀.₃O₁.₆₅ and 4H-SiC(0001), with two interfaces", "formula": "Ga30C120H24O83Si133", "method": "Quenched from the melt with the learned potential PET-MAD, and partly relaxed in r²SCAN with the channel's inner planes held. The barriers use this stack's line-up, HSE06 edges for the channel, and dielectric-dependent PBE0 edges for the vibrating glass. The channel is two mirrored halves, whose backs are capped with hydrogen and face each other across a gap.", "check_against_measurements": {"summary": "Barriers for holes were compared with 18 photoemission values from three groups, mostly of simple oxides on GaN. A change of insulator within one group's values was 0.63 eV off, against 1.03 eV for predicting no change, but among the metal oxides alone it was hardly better than predicting no change. Barriers for electrons failed the same check (1.6 eV off, no better than no change), and oxynitrides, the interface's own dipole and the other properties are unchecked.", "properties": {"barrier for holes": {"bar": "missed, with an error in a change of 0.63 eV, where 0.5 was allowed and predicting no change gives 1.03", "least_change_taken_as_resolved": "0.65 eV"}}, "failed": {"barrier for electrons": "an error in a change of 1.63 eV, against a bar of 0.50 and 1.60 for predicting no change"}}, "known_limit": "Against 12 measured cases on GaN and SiC, ten of this method's conduction edges were within about 0.8 eV, as often high as low. MgO's was about 3 eV too low, and that of an oxide of Al and Ti 1.5 eV too high. So a change in the barrier for electrons between insulators was no better than predicting none.", "caveats": ["By our own rule, a cell is partly crystallised if its cations' strongest Bragg peak is over half a perfect crystal's. Glassy ones have 0.15 to 0.4 of it, and some lie between.", "The hybrid's gaps of these glasses can miss those of real films by about 2 eV either way. Silica's is 9.9 eV against a measured 8.9 (Afanas'ev and Stesmans, 2000), and MgO's barriers on GaN are 2.3 eV for holes and 0.1 for electrons, against a measured 1.2 and 2.8 (Supardan and colleagues, 2019)."], "quench_ps": 13.8, "partly_crystallised": false, "strongest_bragg_peak_of_the_cations": 0.26, "barriers_ev": {"electrons": -0.106, "holes": 3.002}, "r2scan_gap_at_one_k_point_ev": 1.946, "largest_force_left_ev_angstrom": 0.1, "structure_from_learned_potential": {"lattice_angstrom": [[9.228, 5.328, 0.0], [-9.228, 5.328, 0.0], [0.0, 0.0, 47.741]], "sites_fractional": [["Si", 0.0016, 0.5013, 0.5727], ["Si", 0.1654, 0.8349, 0.5723], ["Si", 0.9988, 0.9997, 0.5729], ["Si", 0.171, 0.3344, 0.5739], ["Si", 0.3293, 0.6678, 0.5725], ["Si", 0.3366, 0.1668, 0.5742], ["Si", 0.4974, 0.5016, 0.5738], ["Si", 0.6596, 0.8331, 0.5763], ["Si", 0.4987, 0.0007, 0.5742], ["Si", 0.6673, 0.3352, 0.5732], ["Si", 0.8359, 0.6706, 0.5737], ["Si", 0.8323, 0.1691, 0.5749], ["C", 0.165, 0.6681, 0.5597], ["C", 0.3335, 0.0008, 0.5605], ["C", 0.1686, 0.1675, 0.5614], ["C", 0.3326, 0.5018, 0.5602], ["C", 0.4975, 0.8338, 0.5606], ["C", 0.5005, 0.3357, 0.5608], ["C", 0.6662, 0.6684, 0.5623], ["C", 0.83, 0.9999, 0.5622], ["C", 0.6659, 0.1677, 0.5608], ["C", 0.834, 0.5019, 0.561], ["C", 0.9992, 0.8345, 0.559], ["C", 0.0026, 0.3332, 0.5611], ["Si", 0.1664, 0.667, 0.5207], ["Si", 0.3335, 0.0003, 0.5212], ["Si", 0.167, 0.1668, 0.5215], ["Si", 0.3331, 0.5002, 0.521], ["Si", 0.4999, 0.8336, 0.5214], ["Si", 0.5001, 0.3337, 0.5213], ["Si", 0.6666, 0.6673, 0.5219], ["Si", 0.832, 0.9996, 0.522], ["Si", 0.6664, 0.1665, 0.5214], ["Si", 0.8334, 0.5004, 0.5213], ["Si", 0.9997, 0.8334, 0.5205], ["Si", 0.0005, 0.3329, 0.5214], ["C", 0.1667, 0.5, 0.5082], ["C", 0.3333, 0.8333, 0.5082], ["C", 0.1667, 1.0, 0.5082], ["C", 0.3333, 0.3333, 0.5082], ["C", 0.5, 0.6667, 0.5082], ["C", 0.5, 0.1667, 0.5082], ["C", 0.6667, 0.5, 0.5082], ["C", 0.8333, 0.8333, 0.5082], ["C", 0.6667, 1.0, 0.5082], ["C", 0.8333, 0.3333, 0.5082], ["C", 0.0, 0.6667, 0.5082], ["C", 0.0, 0.1667, 0.5082], ["Si", 0.1667, 0.5, 0.4685], ["Si", 0.3333, 0.8333, 0.4685], ["Si", 0.1667, 1.0, 0.4685], ["Si", 0.3333, 0.3333, 0.4685], ["Si", 0.5, 0.6667, 0.4685], ["Si", 0.5, 0.1667, 0.4685], ["Si", 0.6667, 0.5, 0.4685], ["Si", 0.8333, 0.8333, 0.4685], ["Si", 0.6667, 1.0, 0.4685], ["Si", 0.8333, 0.3333, 0.4685], ["Si", 0.0, 0.6667, 0.4685], ["Si", 0.0, 0.1667, 0.4685], ["C", 0.1667, 0.6667, 0.4553], ["C", 0.3333, 0.0, 0.4553], ["C", 0.1667, 0.1667, 0.4553], ["C", 0.3333, 0.5, 0.4553], ["C", 0.5, 0.8333, 0.4553], ["C", 0.5, 0.3333, 0.4553], ["C", 0.6667, 0.6667, 0.4553], ["C", 0.8333, 0.0, 0.4553], ["C", 0.6667, 0.1667, 0.4553], ["C", 0.8333, 0.5, 0.4553], ["C", 0.0, 0.8333, 0.4553], ["C", 0.0, 0.3333, 0.4553], ["Si", 0.1667, 0.6667, 0.4158], ["Si", 0.3333, 0.0, 0.4158], ["Si", 0.1667, 0.1667, 0.4158], ["Si", 0.3333, 0.5, 0.4158], ["Si", 0.5, 0.8333, 0.4158], ["Si", 0.5, 0.3333, 0.4158], ["Si", 0.6667, 0.6667, 0.4158], ["Si", 0.8333, 0.0, 0.4158], ["Si", 0.6667, 0.1667, 0.4158], ["Si", 0.8333, 0.5, 0.4158], ["Si", 0.0, 0.8333, 0.4158], ["Si", 0.0, 0.3333, 0.4158], ["C", 1.0, 0.5, 0.4027], ["C", 0.1667, 0.8333, 0.4027], ["C", 0.0, 0.0, 0.4027], ["C", 0.1667, 0.3333, 0.4027], ["C", 0.3333, 0.6667, 0.4027], ["C", 0.3333, 0.1667, 0.4027], ["C", 0.5, 0.5, 0.4027], ["C", 0.6667, 0.8333, 0.4027], ["C", 0.5, 1.0, 0.4027], ["C", 0.6667, 0.3333, 0.4027], ["C", 0.8333, 0.6667, 0.4027], ["C", 0.8333, 0.1667, 0.4027], ["Si", 1.0, 0.5, 0.3631], ["Si", 0.1667, 0.8333, 0.3631], ["Si", 0.0, 0.0, 0.3631], ["Si", 0.1667, 0.3333, 0.3631], ["Si", 0.3333, 0.6667, 0.3631], ["Si", 0.3333, 0.1667, 0.3631], ["Si", 0.5, 0.5, 0.3631], ["Si", 0.6667, 0.8333, 0.3631], ["Si", 0.5, 1.0, 0.3631], ["Si", 0.6667, 0.3333, 0.3631], ["Si", 0.8333, 0.6667, 0.3631], ["Si", 0.8333, 0.1667, 0.3631], ["C", 0.1667, 0.6667, 0.3499], ["C", 0.3333, 0.0, 0.3499], ["C", 0.1667, 0.1667, 0.3499], ["C", 0.3333, 0.5, 0.3499], ["C", 0.5, 0.8333, 0.3499], ["C", 0.5, 0.3333, 0.3499], ["C", 0.6667, 0.6667, 0.3499], ["C", 0.8333, 0.0, 0.3499], ["C", 0.6667, 0.1667, 0.3499], ["C", 0.8333, 0.5, 0.3499], ["C", 0.0, 0.8333, 0.3499], ["C", 0.0, 0.3333, 0.3499], ["H", 0.1667, 0.6667, 0.3274], ["H", 0.3333, 0.0, 0.3274], ["H", 0.1667, 0.1667, 0.3274], ["H", 0.3333, 0.5, 0.3274], ["H", 0.5, 0.8333, 0.3274], ["H", 0.5, 0.3333, 0.3274], ["H", 0.6667, 0.6667, 0.3274], ["H", 0.8333, 0.0, 0.3274], ["H", 0.6667, 0.1667, 0.3274], ["H", 0.8333, 0.5, 0.3274], ["H", 0.0, 0.8333, 0.3274], ["H", 0.0, 0.3333, 0.3274], ["Si", 0.0042, 0.501, 0.9998], ["Si", 0.1649, 0.8349, 0.999], ["Si", 0.996, 0.0006, 0.9984], ["Si", 0.1692, 0.3345, 0.9995], ["Si", 0.331, 0.6683, 0.0015], ["Si", 0.3361, 0.1691, 0.9982], ["Si", 0.5021, 0.5054, 0.9999], ["Si", 0.6661, 0.8381, 0.0003], ["Si", 0.4977, 0.0028, 0.001], ["Si", 0.6676, 0.3401, 0.9997], ["Si", 0.8349, 0.6694, 0.9989], ["Si", 0.8309, 0.1707, 0.9984], ["C", 0.1662, 0.6695, 0.0138], ["C", 0.3309, 0.0017, 0.0129], ["C", 0.1669, 0.166, 0.0116], ["C", 0.3342, 0.5023, 0.0134], ["C", 0.4992, 0.8351, 0.0137], ["C", 0.4997, 0.337, 0.0131], ["C", 0.6693, 0.6708, 0.0126], ["C", 0.8323, 0.0043, 0.0127], ["C", 0.6661, 0.171, 0.0128], ["C", 0.8365, 0.5039, 0.0124], ["C", 0.9985, 0.8352, 0.0125], ["C", 0.0005, 0.3324, 0.0127], ["Si", 0.1664, 0.6673, 0.0528], ["Si", 0.3325, 0.0004, 0.0524], ["Si", 0.1668, 0.1662, 0.0518], ["Si", 0.3334, 0.5, 0.0528], ["Si", 0.4999, 0.8336, 0.053], ["Si", 0.4996, 0.3336, 0.0524], ["Si", 0.6675, 0.6673, 0.0525], ["Si", 0.8335, 0.0013, 0.0523], ["Si", 0.6669, 0.1677, 0.0524], ["Si", 0.834, 0.501, 0.0523], ["Si", 0.9997, 0.8336, 0.0522], ["Si", 0.9999, 0.3327, 0.0523], ["C", 0.1667, 0.5, 0.0658], ["C", 0.3333, 0.8333, 0.0658], ["C", 0.1667, 1.0, 0.0658], ["C", 0.3333, 0.3333, 0.0658], ["C", 0.5, 0.6667, 0.0658], ["C", 0.5, 0.1667, 0.0658], ["C", 0.6667, 0.5, 0.0658], ["C", 0.8333, 0.8333, 0.0658], ["C", 0.6667, 1.0, 0.0658], ["C", 0.8333, 0.3333, 0.0658], ["C", 0.0, 0.6667, 0.0658], ["C", 0.0, 0.1667, 0.0658], ["Si", 0.1667, 0.5, 0.1055], ["Si", 0.3333, 0.8333, 0.1055], ["Si", 0.1667, 1.0, 0.1055], ["Si", 0.3333, 0.3333, 0.1055], ["Si", 0.5, 0.6667, 0.1055], ["Si", 0.5, 0.1667, 0.1055], ["Si", 0.6667, 0.5, 0.1055], ["Si", 0.8333, 0.8333, 0.1055], ["Si", 0.6667, 1.0, 0.1055], ["Si", 0.8333, 0.3333, 0.1055], ["Si", 0.0, 0.6667, 0.1055], ["Si", 0.0, 0.1667, 0.1055], ["C", 0.1667, 0.6667, 0.1187], ["C", 0.3333, 0.0, 0.1187], ["C", 0.1667, 0.1667, 0.1187], ["C", 0.3333, 0.5, 0.1187], ["C", 0.5, 0.8333, 0.1187], ["C", 0.5, 0.3333, 0.1187], ["C", 0.6667, 0.6667, 0.1187], ["C", 0.8333, 0.0, 0.1187], ["C", 0.6667, 0.1667, 0.1187], ["C", 0.8333, 0.5, 0.1187], ["C", 0.0, 0.8333, 0.1187], ["C", 0.0, 0.3333, 0.1187], ["Si", 0.1667, 0.6667, 0.1582], ["Si", 0.3333, 0.0, 0.1582], ["Si", 0.1667, 0.1667, 0.1582], ["Si", 0.3333, 0.5, 0.1582], ["Si", 0.5, 0.8333, 0.1582], ["Si", 0.5, 0.3333, 0.1582], ["Si", 0.6667, 0.6667, 0.1582], ["Si", 0.8333, 0.0, 0.1582], ["Si", 0.6667, 0.1667, 0.1582], ["Si", 0.8333, 0.5, 0.1582], ["Si", 0.0, 0.8333, 0.1582], ["Si", 0.0, 0.3333, 0.1582], ["C", 1.0, 0.5, 0.1713], ["C", 0.1667, 0.8333, 0.1713], ["C", 0.0, 0.0, 0.1713], ["C", 0.1667, 0.3333, 0.1713], ["C", 0.3333, 0.6667, 0.1713], ["C", 0.3333, 0.1667, 0.1713], ["C", 0.5, 0.5, 0.1713], ["C", 0.6667, 0.8333, 0.1713], ["C", 0.5, 1.0, 0.1713], ["C", 0.6667, 0.3333, 0.1713], ["C", 0.8333, 0.6667, 0.1713], ["C", 0.8333, 0.1667, 0.1713], ["Si", 1.0, 0.5, 0.211], ["Si", 0.1667, 0.8333, 0.211], ["Si", 0.0, 0.0, 0.211], ["Si", 0.1667, 0.3333, 0.211], ["Si", 0.3333, 0.6667, 0.211], ["Si", 0.3333, 0.1667, 0.211], ["Si", 0.5, 0.5, 0.211], ["Si", 0.6667, 0.8333, 0.211], ["Si", 0.5, 1.0, 0.211], ["Si", 0.6667, 0.3333, 0.211], ["Si", 0.8333, 0.6667, 0.211], ["Si", 0.8333, 0.1667, 0.211], ["C", 0.1667, 0.6667, 0.2242], ["C", 0.3333, 0.0, 0.2242], ["C", 0.1667, 0.1667, 0.2242], ["C", 0.3333, 0.5, 0.2242], ["C", 0.5, 0.8333, 0.2242], ["C", 0.5, 0.3333, 0.2242], ["C", 0.6667, 0.6667, 0.2242], ["C", 0.8333, 0.0, 0.2242], ["C", 0.6667, 0.1667, 0.2242], ["C", 0.8333, 0.5, 0.2242], ["C", 0.0, 0.8333, 0.2242], ["C", 0.0, 0.3333, 0.2242], ["H", 0.1667, 0.6667, 0.2466], ["H", 0.3333, 0.0, 0.2466], ["H", 0.1667, 0.1667, 0.2466], ["H", 0.3333, 0.5, 0.2466], ["H", 0.5, 0.8333, 0.2466], ["H", 0.5, 0.3333, 0.2466], ["H", 0.6667, 0.6667, 0.2466], ["H", 0.8333, 0.0, 0.2466], ["H", 0.6667, 0.1667, 0.2466], ["H", 0.8333, 0.5, 0.2466], ["H", 0.0, 0.8333, 0.2466], ["H", 0.0, 0.3333, 0.2466], ["Ga", 0.8324, 0.8902, 0.9401], ["Ga", 0.8875, 0.1318, 0.8122], ["O", 0.8332, 0.8864, 0.6804], ["O", 0.3592, 0.7029, 0.7141], ["O", 0.4675, 0.8246, 0.9136], ["O", 0.1265, 0.6354, 0.6781], ["O", 0.0869, 0.8736, 0.8604], ["O", 0.46, 0.5556, 0.7525], ["O", 0.4914, 0.9973, 0.9671], ["O", 0.7747, 0.7284, 0.7364], ["Ga", 0.9005, 0.8012, 0.8791], ["Ga", 0.3472, 0.3952, 0.9406], ["O", 0.4486, 0.9685, 0.7625], ["Si", 0.9201, 0.4832, 0.9073], ["O", 0.5964, 0.1034, 0.7199], ["O", 0.8431, 0.4126, 0.6968], ["Ga", 0.6626, 0.5467, 0.9363], ["O", 0.3308, 0.6745, 0.9667], ["O", 0.2911, 0.5002, 0.651], ["O", 0.8982, 0.3259, 0.9161], ["O", 0.6387, 0.8748, 0.7068], ["Ga", 0.6868, 0.7196, 0.7046], ["O", 0.5482, 0.8624, 0.8596], ["O", 0.1242, 0.7376, 0.7625], ["O", 0.0924, 0.4138, 0.7048], ["O", 0.4029, 0.8049, 0.6606], ["O", 0.527, 0.343, 0.73], ["Ga", 0.2478, 0.0299, 0.8446], ["O", 0.8462, 0.655, 0.8514], ["O", 0.6306, 0.8248, 0.6099], ["O", 0.0893, 0.9498, 0.7028], ["Ga", 0.5009, 0.2456, 0.6325], ["O", 0.3686, 0.1463, 0.6883], ["O", 0.2347, 0.1875, 0.8361], ["O", 0.213, 0.0088, 0.8006], ["O", 0.8336, 0.6726, 0.9632], ["O", 0.7257, 0.3852, 0.8221], ["Ga", 0.0707, 0.6917, 0.8539], ["O", 0.1954, 0.3496, 0.6092], ["O", 0.0033, 0.9817, 0.6068], ["O", 0.9187, 0.2522, 0.8401], ["Si", 0.6651, 0.8292, 0.8429], ["O", 0.968, 0.8481, 0.9154], ["O", 0.3488, 0.1718, 0.6082], ["O", 0.2914, 0.0544, 0.741], ["O", 0.6095, 0.8554, 0.7636], ["Si", 0.7767, 0.1721, 0.9312], ["O", 0.0342, 0.1262, 0.795], ["O", 0.2995, 0.8875, 0.7021], ["Ga", 0.5775, 0.9551, 0.7921], ["O", 0.6706, 0.3372, 0.6078], ["O", 0.6582, 0.8462, 0.9658], ["O", 0.4923, 0.9946, 0.6084], ["Ga", 0.4367, 0.3421, 0.6951], ["O", 0.7682, 0.1093, 0.6736], ["O", 0.1861, 0.3488, 0.9655], ["Si", 0.7194, 0.3082, 0.7913], ["O", 0.7835, 0.026, 0.9191], ["Si", 0.0125, 0.965, 0.675], ["Ga", 0.0062, 0.591, 0.7832], ["Ga", 0.8946, 0.4033, 0.8406], ["O", 0.0194, 0.5014, 0.9663], ["O", 0.7307, 0.9391, 0.8161], ["Ga", 0.0122, 0.7367, 0.9401], ["O", 0.6554, 0.561, 0.7871], ["O", 0.4196, 0.8538, 0.8134], ["O", 0.5094, 0.5196, 0.9654], ["Ga", 0.0844, 0.2393, 0.7014], ["O", 0.0214, 0.5783, 0.8205], ["O", 0.9146, 0.1028, 0.718], ["Si", 0.7929, 0.0094, 0.6952], ["Si", 0.0038, 0.4649, 0.6855], ["O", 0.7795, 0.8768, 0.8693], ["O", 0.3152, 0.667, 0.6071], ["O", 0.2742, 0.4839, 0.9191], ["O", 0.479, 0.495, 0.6081], ["O", 0.833, 0.1799, 0.6086], ["Ga", 0.2544, 0.9206, 0.772], ["Ga", 0.7025, 0.5726, 0.8254], ["O", 0.9792, 0.9925, 0.9646], ["Si", 0.4009, 0.8655, 0.8471], ["Ga", 0.7022, 0.222, 0.6909], ["Ga", 0.5015, 0.1658, 0.7436], ["O", 0.7272, 0.1561, 0.7933], ["O", 0.4946, 0.3698, 0.9232], ["Ga", 0.5194, 0.2246, 0.9427], ["O", 0.6685, 0.3557, 0.9658], ["O", 0.0725, 0.6199, 0.9198], ["Ga", 0.4849, 0.8405, 0.9501], ["O", 0.5985, 0.6645, 0.8337], ["O", 0.1579, 0.8304, 0.965], ["Si", 0.2945, 0.7515, 0.6866], ["O", 0.0699, 0.1331, 0.6689], ["O", 0.0264, 0.8613, 0.6521], ["O", 0.5629, 0.2628, 0.7778], ["O", 0.8223, 0.1762, 0.9641], ["Ga", 0.5171, 0.894, 0.7329], ["O", 0.3124, 0.286, 0.7823], ["O", 0.8622, 0.6953, 0.6079], ["O", 0.5221, 0.5573, 0.6935], ["Ga", 0.1705, 0.5259, 0.9432], ["Ga", 0.1469, 0.5005, 0.6293], ["Si", 0.3489, 0.417, 0.6312], ["Ga", 0.4868, 0.4018, 0.7664], ["Ga", 0.6475, 0.7029, 0.7639], ["O", 0.9772, 0.3935, 0.6533], ["Ga", 0.8028, 0.296, 0.6317], ["O", 0.6895, 0.7272, 0.9185], ["O", 0.623, 0.1581, 0.9232], ["O", 0.7997, 0.5267, 0.9142], ["Si", 0.1982, 0.1632, 0.8026], ["Si", 0.0084, 0.8412, 0.619], ["O", 0.4067, 0.019, 0.8525], ["Ga", 0.6334, 0.8537, 0.8996], ["O", 0.2551, 0.7303, 0.8579], ["O", 0.276, 0.3362, 0.7121], ["O", 0.3516, 0.1785, 0.9639], ["O", 0.005, 0.499, 0.6068], ["Ga", 0.4748, 0.8308, 0.6258], ["O", 0.4198, 0.3447, 0.652], ["O", 0.8574, 0.4205, 0.7726], ["O", 0.1475, 0.8342, 0.6065], ["Ga", 0.3662, 0.5337, 0.7188], ["O", 0.9582, 0.506, 0.8733], ["O", 0.64, 0.2472, 0.6557], ["Si", 0.2599, 0.0126, 0.7077]]}, "structure_after_r2scan": {"lattice_angstrom": [[9.228, 5.328, 0.0], [-9.228, 5.328, 0.0], [0.0, 0.0, 47.741]], "sites_fractional": [["Si", 0.0001, 0.498, 0.573], ["Si", 0.1652, 0.8326, 0.5724], ["Si", 0.9985, 0.9971, 0.5735], ["Si", 0.1709, 0.3315, 0.5738], ["Si", 0.3285, 0.6647, 0.5729], ["Si", 0.3367, 0.1647, 0.5745], ["Si", 0.4978, 0.499, 0.574], ["Si", 0.6595, 0.8307, 0.5766], ["Si", 0.4978, 0.9982, 0.5747], ["Si", 0.667, 0.3339, 0.5729], ["Si", 0.835, 0.6678, 0.5736], ["Si", 0.8322, 0.1665, 0.5751], ["C", 0.1642, 0.6653, 0.5602], ["C", 0.3332, 0.9988, 0.5608], ["C", 0.168, 0.1647, 0.5617], ["C", 0.3328, 0.4998, 0.5605], ["C", 0.4968, 0.8315, 0.561], ["C", 0.5002, 0.3339, 0.5608], ["C", 0.6658, 0.6663, 0.5624], ["C", 0.8302, 0.9978, 0.5626], ["C", 0.6653, 0.1656, 0.5611], ["C", 0.8339, 0.5, 0.5609], ["C", 0.999, 0.8326, 0.5592], ["C", 0.0024, 0.3312, 0.5612], ["Si", 0.1662, 0.6664, 0.5209], ["Si", 0.3335, 1.0, 0.5213], ["Si", 0.1669, 0.1662, 0.5215], ["Si", 0.3332, 0.5, 0.5211], ["Si", 0.4996, 0.8332, 0.5215], ["Si", 0.5, 0.3333, 0.5213], ["Si", 0.6665, 0.6669, 0.5219], ["Si", 0.8321, 0.9992, 0.5221], ["Si", 0.6661, 0.1659, 0.5215], ["Si", 0.8335, 0.5002, 0.5212], ["Si", 0.9996, 0.8331, 0.5206], ["Si", 0.0006, 0.3326, 0.5215], ["C", 0.1667, 0.5, 0.5082], ["C", 0.3333, 0.8333, 0.5082], ["C", 0.1667, 1.0, 0.5082], ["C", 0.3333, 0.3333, 0.5082], ["C", 0.5, 0.6667, 0.5082], ["C", 0.5, 0.1667, 0.5082], ["C", 0.6667, 0.5, 0.5082], ["C", 0.8333, 0.8333, 0.5082], ["C", 0.6667, 1.0, 0.5082], ["C", 0.8333, 0.3333, 0.5082], ["C", 0.0, 0.6667, 0.5082], ["C", 0.0, 0.1667, 0.5082], ["Si", 0.1667, 0.5, 0.4685], ["Si", 0.3333, 0.8333, 0.4685], ["Si", 0.1667, 1.0, 0.4685], ["Si", 0.3333, 0.3333, 0.4685], ["Si", 0.5, 0.6667, 0.4685], ["Si", 0.5, 0.1667, 0.4685], ["Si", 0.6667, 0.5, 0.4685], ["Si", 0.8333, 0.8333, 0.4685], ["Si", 0.6667, 1.0, 0.4685], ["Si", 0.8333, 0.3333, 0.4685], ["Si", 0.0, 0.6667, 0.4685], ["Si", 0.0, 0.1667, 0.4685], ["C", 0.1667, 0.6667, 0.4553], ["C", 0.3333, 0.0, 0.4553], ["C", 0.1667, 0.1667, 0.4553], ["C", 0.3333, 0.5, 0.4553], ["C", 0.5, 0.8333, 0.4553], ["C", 0.5, 0.3333, 0.4553], ["C", 0.6667, 0.6667, 0.4553], ["C", 0.8333, 0.0, 0.4553], ["C", 0.6667, 0.1667, 0.4553], ["C", 0.8333, 0.5, 0.4553], ["C", 0.0, 0.8333, 0.4553], ["C", 0.0, 0.3333, 0.4553], ["Si", 0.1667, 0.6667, 0.4158], ["Si", 0.3333, 0.0, 0.4158], ["Si", 0.1667, 0.1667, 0.4158], ["Si", 0.3333, 0.5, 0.4158], ["Si", 0.5, 0.8333, 0.4158], ["Si", 0.5, 0.3333, 0.4158], ["Si", 0.6667, 0.6667, 0.4158], ["Si", 0.8333, 0.0, 0.4158], ["Si", 0.6667, 0.1667, 0.4158], ["Si", 0.8333, 0.5, 0.4158], ["Si", 0.0, 0.8333, 0.4158], ["Si", 0.0, 0.3333, 0.4158], ["C", 1.0, 0.5, 0.4027], ["C", 0.1667, 0.8333, 0.4027], ["C", 0.0, 0.0, 0.4027], ["C", 0.1667, 0.3333, 0.4027], ["C", 0.3333, 0.6667, 0.4027], ["C", 0.3333, 0.1667, 0.4027], ["C", 0.5, 0.5, 0.4027], ["C", 0.6667, 0.8333, 0.4027], ["C", 0.5, 1.0, 0.4027], ["C", 0.6667, 0.3333, 0.4027], ["C", 0.8333, 0.6667, 0.4027], ["C", 0.8333, 0.1667, 0.4027], ["Si", 1.0, 0.5, 0.3631], ["Si", 0.1667, 0.8333, 0.3631], ["Si", 0.0, 0.0, 0.3631], ["Si", 0.1667, 0.3333, 0.3631], ["Si", 0.3333, 0.6667, 0.3631], ["Si", 0.3333, 0.1667, 0.3631], ["Si", 0.5, 0.5, 0.3631], ["Si", 0.6667, 0.8333, 0.3631], ["Si", 0.5, 1.0, 0.3631], ["Si", 0.6667, 0.3333, 0.3631], ["Si", 0.8333, 0.6667, 0.3631], ["Si", 0.8333, 0.1667, 0.3631], ["C", 0.1667, 0.6667, 0.3499], ["C", 0.3333, 0.0, 0.3499], ["C", 0.1667, 0.1667, 0.3499], ["C", 0.3333, 0.5, 0.3499], ["C", 0.5, 0.8333, 0.3499], ["C", 0.5, 0.3333, 0.3499], ["C", 0.6667, 0.6667, 0.3499], ["C", 0.8333, 0.0, 0.3499], ["C", 0.6667, 0.1667, 0.3499], ["C", 0.8333, 0.5, 0.3499], ["C", 0.0, 0.8333, 0.3499], ["C", 0.0, 0.3333, 0.3499], ["H", 0.1667, 0.6667, 0.3274], ["H", 0.3333, 0.0, 0.3274], ["H", 0.1667, 0.1667, 0.3274], ["H", 0.3333, 0.5, 0.3274], ["H", 0.5, 0.8333, 0.3274], ["H", 0.5, 0.3333, 0.3274], ["H", 0.6667, 0.6667, 0.3274], ["H", 0.8333, 0.0, 0.3274], ["H", 0.6667, 0.1667, 0.3274], ["H", 0.8333, 0.5, 0.3274], ["H", 0.0, 0.8333, 0.3274], ["H", 0.0, 0.3333, 0.3274], ["Si", 0.0051, 0.4998, 0.9999], ["Si", 0.1646, 0.8317, 0.9993], ["Si", 0.9971, 0.9988, 0.999], ["Si", 0.1691, 0.333, 0.0002], ["Si", 0.3319, 0.6666, 0.0017], ["Si", 0.3358, 0.1674, 0.9988], ["Si", 0.5023, 0.5026, 0.0005], ["Si", 0.6675, 0.8354, 0.0005], ["Si", 0.4977, 0.0008, 0.0009], ["Si", 0.6682, 0.3379, 0.0005], ["Si", 0.8351, 0.668, 0.0001], ["Si", 0.8322, 0.1679, 0.9992], ["C", 0.1671, 0.6676, 0.0139], ["C", 0.3313, 0.9998, 0.0128], ["C", 0.1672, 0.1649, 0.0119], ["C", 0.3349, 0.5011, 0.0136], ["C", 0.5003, 0.8341, 0.0134], ["C", 0.5003, 0.3348, 0.0134], ["C", 0.6689, 0.6687, 0.013], ["C", 0.8329, 0.0021, 0.0129], ["C", 0.6663, 0.1688, 0.0128], ["C", 0.837, 0.502, 0.0126], ["C", 0.9995, 0.8339, 0.0129], ["C", 0.0006, 0.3314, 0.0128], ["Si", 0.1665, 0.6669, 0.0529], ["Si", 0.3324, 1.0, 0.0524], ["Si", 0.1667, 0.1659, 0.0521], ["Si", 0.3336, 0.4999, 0.0529], ["Si", 0.5001, 0.8334, 0.0529], ["Si", 0.4995, 0.3332, 0.0527], ["Si", 0.6673, 0.6671, 0.0527], ["Si", 0.8334, 0.0006, 0.0525], ["Si", 0.6667, 0.1671, 0.0525], ["Si", 0.8343, 0.5006, 0.0525], ["Si", 0.9999, 0.8333, 0.0524], ["Si", 0.9999, 0.3326, 0.0524], ["C", 0.1667, 0.5, 0.0658], ["C", 0.3333, 0.8333, 0.0658], ["C", 0.1667, 1.0, 0.0658], ["C", 0.3333, 0.3333, 0.0658], ["C", 0.5, 0.6667, 0.0658], ["C", 0.5, 0.1667, 0.0658], ["C", 0.6667, 0.5, 0.0658], ["C", 0.8333, 0.8333, 0.0658], ["C", 0.6667, 1.0, 0.0658], ["C", 0.8333, 0.3333, 0.0658], ["C", 0.0, 0.6667, 0.0658], ["C", 0.0, 0.1667, 0.0658], ["Si", 0.1667, 0.5, 0.1055], ["Si", 0.3333, 0.8333, 0.1055], ["Si", 0.1667, 1.0, 0.1055], ["Si", 0.3333, 0.3333, 0.1055], ["Si", 0.5, 0.6667, 0.1055], ["Si", 0.5, 0.1667, 0.1055], ["Si", 0.6667, 0.5, 0.1055], ["Si", 0.8333, 0.8333, 0.1055], ["Si", 0.6667, 1.0, 0.1055], ["Si", 0.8333, 0.3333, 0.1055], ["Si", 0.0, 0.6667, 0.1055], ["Si", 0.0, 0.1667, 0.1055], ["C", 0.1667, 0.6667, 0.1187], ["C", 0.3333, 0.0, 0.1187], ["C", 0.1667, 0.1667, 0.1187], ["C", 0.3333, 0.5, 0.1187], ["C", 0.5, 0.8333, 0.1187], ["C", 0.5, 0.3333, 0.1187], ["C", 0.6667, 0.6667, 0.1187], ["C", 0.8333, 0.0, 0.1187], ["C", 0.6667, 0.1667, 0.1187], ["C", 0.8333, 0.5, 0.1187], ["C", 0.0, 0.8333, 0.1187], ["C", 0.0, 0.3333, 0.1187], ["Si", 0.1667, 0.6667, 0.1582], ["Si", 0.3333, 0.0, 0.1582], ["Si", 0.1667, 0.1667, 0.1582], ["Si", 0.3333, 0.5, 0.1582], ["Si", 0.5, 0.8333, 0.1582], ["Si", 0.5, 0.3333, 0.1582], ["Si", 0.6667, 0.6667, 0.1582], ["Si", 0.8333, 0.0, 0.1582], ["Si", 0.6667, 0.1667, 0.1582], ["Si", 0.8333, 0.5, 0.1582], ["Si", 0.0, 0.8333, 0.1582], ["Si", 0.0, 0.3333, 0.1582], ["C", 1.0, 0.5, 0.1713], ["C", 0.1667, 0.8333, 0.1713], ["C", 0.0, 0.0, 0.1713], ["C", 0.1667, 0.3333, 0.1713], ["C", 0.3333, 0.6667, 0.1713], ["C", 0.3333, 0.1667, 0.1713], ["C", 0.5, 0.5, 0.1713], ["C", 0.6667, 0.8333, 0.1713], ["C", 0.5, 1.0, 0.1713], ["C", 0.6667, 0.3333, 0.1713], ["C", 0.8333, 0.6667, 0.1713], ["C", 0.8333, 0.1667, 0.1713], ["Si", 1.0, 0.5, 0.211], ["Si", 0.1667, 0.8333, 0.211], ["Si", 0.0, 0.0, 0.211], ["Si", 0.1667, 0.3333, 0.211], ["Si", 0.3333, 0.6667, 0.211], ["Si", 0.3333, 0.1667, 0.211], ["Si", 0.5, 0.5, 0.211], ["Si", 0.6667, 0.8333, 0.211], ["Si", 0.5, 1.0, 0.211], ["Si", 0.6667, 0.3333, 0.211], ["Si", 0.8333, 0.6667, 0.211], ["Si", 0.8333, 0.1667, 0.211], ["C", 0.1667, 0.6667, 0.2242], ["C", 0.3333, 0.0, 0.2242], ["C", 0.1667, 0.1667, 0.2242], ["C", 0.3333, 0.5, 0.2242], ["C", 0.5, 0.8333, 0.2242], ["C", 0.5, 0.3333, 0.2242], ["C", 0.6667, 0.6667, 0.2242], ["C", 0.8333, 0.0, 0.2242], ["C", 0.6667, 0.1667, 0.2242], ["C", 0.8333, 0.5, 0.2242], ["C", 0.0, 0.8333, 0.2242], ["C", 0.0, 0.3333, 0.2242], ["H", 0.1667, 0.6667, 0.2466], ["H", 0.3333, 0.0, 0.2466], ["H", 0.1667, 0.1667, 0.2466], ["H", 0.3333, 0.5, 0.2466], ["H", 0.5, 0.8333, 0.2466], ["H", 0.5, 0.3333, 0.2466], ["H", 0.6667, 0.6667, 0.2466], ["H", 0.8333, 0.0, 0.2466], ["H", 0.6667, 0.1667, 0.2466], ["H", 0.8333, 0.5, 0.2466], ["H", 0.0, 0.8333, 0.2466], ["H", 0.0, 0.3333, 0.2466], ["Ga", 0.8433, 0.869, 0.9413], ["Ga", 0.8954, 0.1313, 0.8113], ["O", 0.8399, 0.8664, 0.6845], ["O", 0.3651, 0.6845, 0.7147], ["O", 0.4776, 0.815, 0.9139], ["O", 0.1301, 0.6269, 0.6814], ["O", 0.0553, 0.8242, 0.861], ["O", 0.4504, 0.5296, 0.7541], ["O", 0.4909, 0.9946, 0.9665], ["O", 0.7668, 0.7036, 0.7406], ["Ga", 0.8526, 0.7416, 0.8857], ["Ga", 0.3538, 0.3765, 0.9413], ["O", 0.4575, 0.9612, 0.7627], ["Si", 0.9373, 0.4716, 0.9085], ["O", 0.6063, 0.0928, 0.7198], ["O", 0.8481, 0.3964, 0.6973], ["Ga", 0.6691, 0.5127, 0.9413], ["O", 0.3342, 0.6712, 0.9667], ["O", 0.2947, 0.4875, 0.6517], ["O", 0.9116, 0.3138, 0.9169], ["O", 0.6464, 0.8591, 0.7103], ["Ga", 0.692, 0.701, 0.7075], ["O", 0.5605, 0.8817, 0.8603], ["O", 0.1439, 0.7266, 0.7655], ["O", 0.0969, 0.3982, 0.7051], ["O", 0.4056, 0.7939, 0.6614], ["O", 0.5269, 0.3287, 0.7306], ["Ga", 0.213, 0.9933, 0.8484], ["O", 0.7801, 0.5939, 0.8591], ["O", 0.6303, 0.8209, 0.6103], ["O", 0.0981, 0.9227, 0.7031], ["Ga", 0.5082, 0.236, 0.632], ["O", 0.3752, 0.1303, 0.689], ["O", 0.2036, 0.1505, 0.8387], ["O", 0.2062, 0.9878, 0.8018], ["O", 0.8319, 0.668, 0.9645], ["O", 0.7175, 0.3559, 0.823], ["Ga", 0.0907, 0.6743, 0.857], ["O", 0.1964, 0.3442, 0.6094], ["O", 0.0028, 0.9761, 0.6075], ["O", 0.9314, 0.2559, 0.8387], ["Si", 0.6669, 0.8344, 0.8438], ["O", 0.9751, 0.8279, 0.9169], ["O", 0.3518, 0.1716, 0.6086], ["O", 0.2984, 0.044, 0.7419], ["O", 0.5966, 0.8301, 0.7658], ["Si", 0.7866, 0.1614, 0.9319], ["O", 0.0348, 0.1133, 0.7943], ["O", 0.3174, 0.8759, 0.7052], ["Ga", 0.5846, 0.9496, 0.7926], ["O", 0.6739, 0.3402, 0.6078], ["O", 0.6606, 0.8372, 0.9657], ["O", 0.4895, 0.9905, 0.6091], ["Ga", 0.4405, 0.3265, 0.6951], ["O", 0.777, 0.0887, 0.6757], ["O", 0.1869, 0.3466, 0.9661], ["Si", 0.7247, 0.298, 0.7916], ["O", 0.7943, 0.0174, 0.9201], ["Si", 0.0167, 0.9436, 0.6766], ["Ga", 0.0146, 0.585, 0.7855], ["Ga", 0.8853, 0.3929, 0.8413], ["O", 0.0233, 0.5035, 0.9661], ["O", 0.7375, 0.9415, 0.817], ["Ga", 0.0165, 0.7115, 0.9408], ["O", 0.6381, 0.5384, 0.7909], ["O", 0.4274, 0.8785, 0.8148], ["O", 0.5121, 0.509, 0.9658], ["Ga", 0.0874, 0.2233, 0.7022], ["O", 0.0136, 0.5729, 0.8231], ["O", 0.924, 0.0867, 0.7205], ["Si", 0.7998, 0.9919, 0.6982], ["Si", 0.01, 0.4535, 0.6862], ["O", 0.7773, 0.8623, 0.8699], ["O", 0.3132, 0.6612, 0.6079], ["O", 0.284, 0.4678, 0.9198], ["O", 0.4812, 0.4896, 0.6085], ["O", 0.833, 0.1771, 0.6089], ["Ga", 0.2659, 0.9134, 0.7737], ["Ga", 0.6714, 0.5605, 0.829], ["O", 0.9821, 0.9898, 0.9653], ["Si", 0.406, 0.8684, 0.8488], ["Ga", 0.7101, 0.2056, 0.6895], ["Ga", 0.5116, 0.1552, 0.743], ["O", 0.737, 0.1483, 0.7912], ["O", 0.5044, 0.3528, 0.9239], ["Ga", 0.519, 0.2008, 0.9438], ["O", 0.6676, 0.3505, 0.9661], ["O", 0.0938, 0.6078, 0.9192], ["Ga", 0.4907, 0.8355, 0.9505], ["O", 0.5849, 0.672, 0.8326], ["O", 0.1564, 0.8234, 0.9654], ["Si", 0.301, 0.7377, 0.6879], ["O", 0.0746, 0.1117, 0.6711], ["O", 0.0211, 0.8427, 0.6522], ["O", 0.5695, 0.2512, 0.7773], ["O", 0.8252, 0.171, 0.9649], ["Ga", 0.5164, 0.8784, 0.7335], ["O", 0.3196, 0.27, 0.7875], ["O", 0.8605, 0.6887, 0.608], ["O", 0.5284, 0.5417, 0.6951], ["Ga", 0.1811, 0.5122, 0.9443], ["Ga", 0.1532, 0.4909, 0.6288], ["Si", 0.3531, 0.4062, 0.6315], ["Ga", 0.4822, 0.3783, 0.7677], ["Ga", 0.6331, 0.6784, 0.7668], ["O", 0.9872, 0.3889, 0.6537], ["Ga", 0.8192, 0.3123, 0.6293], ["O", 0.704, 0.7166, 0.9166], ["O", 0.6351, 0.1516, 0.9235], ["O", 0.8261, 0.5249, 0.9188], ["Si", 0.1921, 0.1402, 0.8045], ["Si", 0.0065, 0.8338, 0.6189], ["O", 0.3789, 0.9987, 0.8583], ["Ga", 0.6472, 0.8519, 0.9006], ["O", 0.2734, 0.7136, 0.8575], ["O", 0.2793, 0.318, 0.7124], ["O", 0.353, 0.1785, 0.9642], ["O", 0.0003, 0.4887, 0.6076], ["Ga", 0.4752, 0.8266, 0.626], ["O", 0.4258, 0.3342, 0.6524], ["O", 0.8654, 0.4172, 0.7745], ["O", 0.1472, 0.8299, 0.6067], ["Ga", 0.3691, 0.5146, 0.7193], ["O", 0.96, 0.4928, 0.8743], ["O", 0.6528, 0.2408, 0.6548], ["Si", 0.2693, 0.9971, 0.7088]]}, "definitions": "The barrier for holes is the channel's valence edge less the insulator's, and that for electrons is the insulator's conduction edge less the channel's. By our own rule, the glass's valence edge passes over one filled level for every 20 anions, which in oxides usually puts it 0.2 to 0.7 eV under the highest, and with nitrogen can put it further. Its conduction edge passes over up to as many empty levels that are spread over fewer than ten atoms.", "run_times": ["r²SCAN and HSE06 on the channel's crystal (8 atoms): 8 s on 16 vCPUs (Intel Xeon).", "melt, quench and vibrations of the glass with PET-MAD, 6 runs (122 atoms): 1,129 to 1,487 s each on 4 vCPUs (Intel Xeon).", "r²SCAN relaxation of the glass in the DFT code, 6 runs (122 atoms): 143 to 1,063 s each on 16 vCPUs (AMD EPYC, Intel Xeon).", "levels of the glass in the DFT code, once with HSE06 and twice with dielectric-dependent PBE0, 6 runs (122 atoms): 358 to 1,308 s each on 16 vCPUs (AMD EPYC, Intel Xeon).", "melt and quench of the insulator on the channel with PET-MAD, 10 runs (294 atoms): 701 to 1,653 s each on 16 vCPUs (AMD EPYC, Intel Xeon).", "r²SCAN relaxation of the stack in the DFT code, 10 runs (390 atoms): 196 to 499 s each on 16 vCPUs (AMD EPYC, Intel Xeon)."]}